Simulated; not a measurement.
{"material": "amorphous Zr₇₂Hf₁₄Al₇Ba₇ oxide", "family": "amorphous high-κ oxides", "design": {"base": "Zr", "second": "Al", "second_percent": 7, "third": "Hf", "third_percent": 14, "fourth": "Ba", "fourth_percent": 7, "nitrogen": 0}, "nominal_atomic_percent": {"Al": 2.42, "Ba": 2.42, "Hf": 4.84, "O": 65.46, "Zr": 24.87}, "method": "One cell of this glass, which learned potentials quenched from the melt and DFT then relaxed. One cell's values scatter about the glass's. Springs kept the hot anions from pairing. So fast a quench leaves more disorder than a real glass has, and the composition may really crystallise or unmix. VASP then calculated the cells in r²SCAN+rVV10 at one k-point, without spin. A cell counts as relaxed if no force is over 0.15 eV/Å. A learned potential proposes how the ions follow a strain or a field, and directions in which it slides are pinned. That can leave one cell's modulus a fifth too high. The moduli are Voigt's averages, an upper bound. Neighbours are counted within 1.32 times the cation's usual distance to its three nearest anions, and their means are over the cations. The mean bond length averages each kind of bond's median. The formation energy is from the elements' crystals and molecules, whose runs had their own cutoff and k-meshes, with no correction. The electrons' responses are plain r²SCAN's. The spectrum is of independent electrons on a finer mesh, with the empty bands raised by HSE06's shift. Tauc's line is fitted where α is 30,000 to 200,000 per cm, and no gap is given where it ends well below the cells' lowest transitions. The index is at 633 nm, from ε∞ in a finite field, with that spectrum's dispersion.", "check_against_measurements": {"summary": "Against measurements on dense films and bulk glasses of oxides and oxynitrides, this method's mean error, and its root-mean-square error in a change, were: density 1% low and 5% (45 cases); Young's modulus 18% low and 21% (29 cases); index 1% high and 3% (34 cases); dielectric constant κ 3% low and 37% (76 cases); Tauc gap 13% low and 23% (31 cases, and 1 with no value). Over amorphous materials of all sorts, they were 1% high and 2% for 50 bond lengths, and 1% high and 13% for 53 coordination numbers. No formation energy or thermal conductivity was compared.", "properties": {"density": {"bar": "met", "least_change_taken_as_resolved": "12%"}, "Young's modulus": {"bar": "missed, with an error in a change of 21% (23% among films), against a bar of 11% and 64% for predicting no change", "least_change_taken_as_resolved": "26%"}, "refractive index": {"bar": "missed, with an error in a change of 4.1% among films, against a bar of 3.5% and 19% for predicting no change", "least_change_taken_as_resolved": "7%"}, "dielectric constant κ": {"bar": "missed, with an error in a change of 37% (45% among films), against a bar of 15% and 90% for predicting no change", "least_change_taken_as_resolved": "57%"}, "Tauc gap": {"bar": "missed, with an error in a change of 23%, against a bar of 9% and 39% for predicting no change", "least_change_taken_as_resolved": "26%"}, "mean bond length": {"bar": "missed, with an error in a change of 2.7% among films, against a bar of 2% and 22% for predicting no change", "least_change_taken_as_resolved": "4%"}, "mean coordination number": {"bar": "missed, with an error in a change of 13% (15% among films), against a bar of 10% and 69% for predicting no change", "least_change_taken_as_resolved": "17%"}}}, "known_limit": "In the comparison with measurements, five of nine films with much La or Zr had a calculated κ of 1.6 to 1.8 times the measured one, though two of LaLuO₃ had a third too little. So a rise in κ that comes from adding either may not be real.", "atoms_in_the_cell": {"Al": 2, "Ba": 3, "Hf": 5, "O": 66, "Zr": 25}, "density_g_per_cm3": 5.852, "youngs_modulus_gpa": 128.797, "mean_coordination": 6.457, "mean_bond_length_angstrom": 2.191, "formation_energy_ev_per_atom": -3.629, "static_dielectric_constant": 20.523, "refractive_index": 2.095, "tauc_gap_ev": 5.188, "bulk_modulus_gpa": 97.789, "shear_modulus_gpa": 50.292, "electronic_dielectric_constant": 4.252, "hse06_gap_between_levels_at_gamma_ev": 4.975, "failures": [], "structure_from_the_learned_potential": {"cubic_cell_side_angstrom": 11.006, "positions_angstrom": {"Al": [[0.156, 8.801, 1.941], [10.249, 0.949, 10.467]], "Ba": [[10.998, 4.191, 1.358], [10.869, 6.808, 4.982], [8.172, 0.363, 7.099]], "Hf": [[8.152, 7.963, 2.123], [4.63, 4.004, 0.896], [3.103, 8.542, 3.676], [1.332, 0.785, 2.484], [5.242, 6.095, 3.445]], "O": [[4.294, 7.063, 4.838], [0.886, 5.143, 9.212], [6.663, 7.746, 0.457], [8.611, 0.216, 9.761], [4.412, 2.166, 10.972], [6.067, 4.153, 10.256], [4.415, 9.647, 5.089], [8.139, 3.722, 0.688], [4.442, 2.561, 5.269], [2.374, 10.479, 3.622], [9.188, 1.146, 0.94], [1.321, 2.664, 8.81], [5.516, 2.565, 2.145], [0.531, 6.555, 0.394], [8.672, 5.977, 1.722], [2.843, 8.153, 10.659], [8.038, 2.398, 3.053], [2.483, 1.981, 3.641], [2.867, 0.35, 9.27], [2.009, 8.127, 5.404], [0.411, 9.214, 0.183], [5.257, 7.238, 7.411], [6.482, 9.657, 8.499], [7.706, 9.91, 2.527], [3.864, 3.601, 8.355], [6.492, 4.524, 4.213], [4.705, 9.533, 2.195], [5.04, 9.933, 10.58], [6.676, 7.61, 3.49], [3.893, 4.567, 2.919], [6.499, 1.759, 8.781], [0.694, 1.642, 0.517], [2.569, 4.077, 0.276], [1.748, 2.787, 6.138], [2.844, 0.542, 1.082], [8.371, 3.954, 7.802], [0.229, 0.11, 9.145], [10.79, 10.467, 2.503], [0.62, 8.068, 8.772], [10.93, 4.479, 6.854], [5.151, 0.516, 3.579], [7.012, 2.531, 6.016], [8.283, 6.521, 6.373], [3.051, 6.147, 8.408], [9.312, 5.711, 9.965], [10.701, 1.843, 3.467], [3.232, 8.995, 8.085], [4.0, 7.146, 2.274], [7.207, 9.135, 5.91], [9.909, 8.02, 2.951], [7.53, 0.407, 4.488], [4.344, 5.994, 10.78], [6.831, 6.417, 9.128], [6.695, 0.529, 0.459], [8.964, 8.725, 0.39], [6.189, 5.265, 1.692], [9.165, 4.378, 4.497], [4.735, 0.644, 6.952], [2.056, 0.01, 6.395], [0.947, 4.363, 3.942], [5.833, 4.635, 7.027], [8.665, 8.442, 8.879], [1.533, 8.069, 2.656], [2.714, 5.318, 5.987], [10.348, 1.599, 6.43], [9.658, 2.533, 9.78]], "Zr": [[4.635, 8.149, 0.644], [6.275, 2.106, 4.134], [5.066, 5.512, 8.712], [2.47, 1.992, 10.484], [10.778, 3.141, 5.1], [7.401, 9.722, 10.347], [2.219, 6.152, 10.429], [4.554, 10.366, 8.514], [4.879, 0.558, 1.427], [10.198, 7.654, 10.115], [7.587, 2.059, 10.506], [2.849, 3.827, 4.467], [7.242, 7.841, 7.494], [0.964, 1.156, 7.478], [7.684, 4.642, 6.1], [3.343, 7.382, 6.643], [1.652, 9.52, 9.619], [6.324, 9.692, 4.212], [3.464, 0.516, 5.082], [9.011, 0.565, 2.795], [2.011, 4.349, 7.645], [10.049, 4.202, 8.731], [7.87, 4.347, 2.672], [7.402, 5.62, 10.891], [5.383, 2.591, 7.332]]}}, "structure_relaxed_by_dft": {"cubic_cell_side_angstrom": 11.003, "positions_angstrom": {"Al": [[0.156, 8.789, 1.938], [10.245, 0.949, 10.465]], "Ba": [[10.957, 4.186, 1.349], [10.893, 6.791, 4.959], [8.179, 0.357, 7.098]], "Hf": [[8.146, 7.947, 2.123], [4.619, 4.021, 0.901], [3.102, 8.532, 3.674], [1.334, 0.781, 2.483], [5.247, 6.104, 3.446]], "O": [[4.284, 7.045, 4.842], [0.871, 5.181, 9.2], [6.666, 7.739, 0.464], [8.613, 0.206, 9.76], [4.404, 2.182, 10.997], [6.061, 4.154, 10.246], [4.41, 9.632, 5.079], [8.121, 3.713, 0.684], [4.444, 2.573, 5.267], [2.382, 10.472, 3.607], [9.187, 1.147, 0.939], [1.279, 2.698, 8.824], [5.564, 2.595, 2.146], [0.52, 6.56, 0.404], [8.66, 5.958, 1.733], [2.833, 8.146, 10.67], [8.057, 2.392, 3.066], [2.482, 1.988, 3.632], [2.873, 0.38, 9.245], [2.008, 8.138, 5.41], [0.416, 9.219, 0.184], [5.258, 7.229, 7.404], [6.49, 9.649, 8.504], [7.712, 9.894, 2.521], [3.852, 3.586, 8.365], [6.475, 4.526, 4.223], [4.706, 9.539, 2.189], [5.039, 9.937, 10.575], [6.662, 7.617, 3.49], [3.891, 4.57, 2.909], [6.459, 1.73, 8.787], [0.688, 1.643, 0.515], [2.553, 4.085, 0.277], [1.767, 2.778, 6.14], [2.842, 0.539, 1.069], [8.369, 3.962, 7.82], [0.239, 0.13, 9.147], [10.792, 10.455, 2.508], [0.638, 8.079, 8.773], [10.945, 4.474, 6.846], [5.141, 0.527, 3.577], [7.014, 2.52, 6.026], [8.261, 6.512, 6.359], [3.053, 6.144, 8.412], [9.314, 5.691, 9.97], [10.711, 1.832, 3.459], [3.254, 9.003, 8.097], [4.011, 7.154, 2.273], [7.208, 9.134, 5.902], [9.909, 8.001, 2.935], [7.53, 0.409, 4.481], [4.344, 5.989, 10.783], [6.829, 6.422, 9.127], [6.701, 0.52, 0.475], [8.97, 8.701, 0.39], [6.175, 5.274, 1.687], [9.16, 4.355, 4.51], [4.744, 0.632, 6.917], [2.054, 0.004, 6.383], [0.949, 4.355, 3.933], [5.831, 4.62, 7.037], [8.676, 8.429, 8.866], [1.526, 8.054, 2.663], [2.692, 5.328, 5.978], [10.348, 1.605, 6.431], [9.633, 2.528, 9.791]], "Zr": [[4.634, 8.156, 0.638], [6.281, 2.105, 4.138], [5.064, 5.506, 8.712], [2.458, 2.009, 10.484], [10.772, 3.134, 5.086], [7.411, 9.711, 10.35], [2.209, 6.15, 10.44], [4.572, 10.386, 8.509], [4.881, 0.566, 1.428], [10.198, 7.646, 10.099], [7.578, 2.056, 10.501], [2.854, 3.833, 4.468], [7.237, 7.836, 7.489], [0.977, 1.169, 7.469], [7.688, 4.625, 6.102], [3.341, 7.39, 6.652], [1.665, 9.532, 9.622], [6.321, 9.688, 4.204], [3.456, 0.519, 5.068], [9.012, 0.559, 2.795], [2.005, 4.362, 7.645], [10.066, 4.183, 8.729], [7.834, 4.327, 2.656], [7.402, 5.615, 10.882], [5.365, 2.584, 7.324]]}}, "run_times": ["melt and quench on the learned potential PET-MAD-S 1.6 (with VASP's single points, to correct its pressure), 6 runs (99 to 101 atoms): 5,591 to 9,181 s each on 4 vCPUs (AMD EPYC).", "r²SCAN+rVV10 relaxation in VASP, 6 runs (99 to 101 atoms): 296 to 1,004 s each on 16 vCPUs (AMD EPYC, Intel Xeon).", "r²SCAN response to a field in VASP, 4 runs (99 to 101 atoms): 1,235 to 3,524 s each on 16 vCPUs (AMD EPYC, Intel Xeon).", "r²SCAN+rVV10 force constants in VASP, 4 runs (99 to 101 atoms): 612 to 1,666 s each on 16 vCPUs (AMD EPYC).", "r²SCAN+rVV10 elastic constants in VASP, 6 runs (99 to 101 atoms): 899 to 2,814 s each on 16 vCPUs (AMD EPYC, Intel Xeon).", "HSE06 levels in VASP, 4 runs (99 to 101 atoms): 208 to 420 s each on 16 vCPUs (AMD EPYC, Intel Xeon).", "r²SCAN optical spectrum in VASP, 4 runs (99 to 101 atoms): 786 to 1,373 s each on 16 vCPUs (AMD EPYC).", "r²SCAN response to a field in VASP (again, by damped steps, as the Born charges had missed their sum rule) (101 atoms): 3,836 s on 16 vCPUs (AMD EPYC)."]}